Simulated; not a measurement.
{"series": "Knocking atoms off GaN(0001), with H on three in four of the top Ga atoms, along the normal", "what_changes": "the kicked atoms", "about": "These values are gathered from the members' own records, and the series may have further members that aren't given here. A pair of members is compared in the methods that have both. The methods disagree on it if two put it in opposite orders, each by more than any stated margin, and it's otherwise too close to tell if one is within that margin. Signs are counted likewise. A percentage is null where the mean size is within the margin. Agreement between methods doesn't show that they're right.", "quantities": [{"quantity": "the least kick that takes it off, in eV", "methods_and_checks": ["Molecular dynamics in r²SCAN in VASP, on few k-points, with each threshold found to within 3%. Where surfaces are compared, each has one site, chosen for its few bonds to the host, and beside a foreign atom if any is. It needn't be the easiest site. A group's atoms all get the same velocity, and the threshold for a recoil of just one of them could be quite different. A sample was searched again in other functionals. Three thresholds in r²SCAN were checked against electron-beam damage. A threshold's largest part is the energy to free an atom, which was checked by 24 elements' cohesive energies, without zero-point or spin–orbit terms. In r²SCAN those are a mean of 0.36 eV (6%) off, and the differences between elements 0.51 eV (25%), of which 94% have the right sign. The three thresholds meet the marks that were set beforehand, and those differences miss theirs, of 20%. Neither check has a surface of this sort, so it's unchecked."], "members": [{"member": "GaH from atom 85, with 3 bonds to N", "r²SCAN": 9.66}, {"member": "H from atom 105, with 1 bond to Ga", "r²SCAN": 3.55}, {"member": "N from atom 72, with 4 bonds to Ga", "r²SCAN": 11.6}]}, {"quantity": "the frozen removal energy, in eV", "methods_and_checks": ["In VASP, on few k-points. The energy to take the kicked atoms far away with every atom frozen, theirs and the slab's, as single points on the r²SCAN structure. The slab and the free atoms are each neutral, and each the lowest that a few starting spins led to. The other methods start from r²SCAN's electronic states, and only rVV10 has long-range dispersion. Nothing relaxes, so it's more than a desorption energy. It can't be measured."], "members": [{"member": "GaH from atom 85, with 3 bonds to N", "r²SCAN": 7.67, "r²SCAN+rVV10": 7.96, "PBEsol": 7.75, "RPBE": 6.31, "HSE06": 7.81}, {"member": "H from atom 105, with 1 bond to Ga", "r²SCAN": 3.52, "r²SCAN+rVV10": 3.54, "PBEsol": 3.52, "RPBE": 3.31, "HSE06": 3.5}, {"member": "N from atom 72, with 4 bonds to Ga", "r²SCAN": 8.31, "r²SCAN+rVV10": 8.42, "PBEsol": 8.7, "RPBE": 7.63, "HSE06": 8.37}], "agreement": {"margin": 0.1, "all methods": {"on_each_member's_sign": {"agree": 3, "disagree": 0}, "on_each_pair's_order": {"agree": 3, "disagree": 0}}, "r²SCAN+rVV10 against r²SCAN": {"on_each_member's_sign": {"agree": 3, "disagree": 0}, "on_each_pair's_order": {"agree": 3, "disagree": 0}, "mean_difference": 0.14, "mean_absolute_difference_as_percent_of_the_mean_size": 2.2, "mean_absolute_difference_in_changes_between_members_as_percent_of_their_mean_size": 5.6}, "PBEsol against r²SCAN": {"on_each_member's_sign": {"agree": 3, "disagree": 0}, "on_each_pair's_order": {"agree": 3, "disagree": 0}, "mean_difference": 0.157, "mean_absolute_difference_as_percent_of_the_mean_size": 2.4, "mean_absolute_difference_in_changes_between_members_as_percent_of_their_mean_size": 8.1}, "RPBE against r²SCAN": {"on_each_member's_sign": {"agree": 3, "disagree": 0}, "on_each_pair's_order": {"agree": 3, "disagree": 0}, "mean_difference": -0.75, "mean_absolute_difference_as_percent_of_the_mean_size": 11.5, "mean_absolute_difference_in_changes_between_members_as_percent_of_their_mean_size": 24.0}, "HSE06 against r²SCAN": {"on_each_member's_sign": {"agree": 3, "disagree": 0}, "on_each_pair's_order": {"agree": 3, "disagree": 0}, "mean_difference": 0.06, "mean_absolute_difference_as_percent_of_the_mean_size": 1.1, "mean_absolute_difference_in_changes_between_members_as_percent_of_their_mean_size": 3.3}}}]}